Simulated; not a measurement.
{"material": "amorphous Zr₀.₈Zn₀.₂O₁.₈ on GaN", "family": "amorphous insulators on GaN and silicon carbide", "design": {"channel": "GaN", "host": "Zr", "guest": "Zn", "share": 0.2, "nitrogen": 0}, "what": "one periodic stack of amorphous Zr₀.₈Zn₀.₂O₁.₈ and GaN(0001), with two interfaces", "formula": "Ga120Zn8Zr32H18N120O81", "method": "Quenched from the melt with the learned potential PET-MAD, and partly relaxed in r²SCAN with the channel's inner planes held. The barriers use this stack's line-up, HSE06 edges for the channel, and dielectric-dependent PBE0 edges for the vibrating glass. The channel is two mirrored halves, whose backs are capped with hydrogen and face each other across a gap.", "check_against_measurements": {"summary": "Barriers for holes were compared with 18 photoemission values from three groups, mostly of simple oxides on GaN. A change of insulator within one group's values was 0.63 eV off, against 1.03 eV for predicting no change, but among the metal oxides alone it was hardly better than predicting no change. Barriers for electrons failed the same check (1.6 eV off, no better than no change), and oxynitrides, the interface's own dipole and the other properties are unchecked.", "properties": {"barrier for holes": {"bar": "missed, with an error in a change of 0.63 eV, where 0.5 was allowed and predicting no change gives 1.03", "least_change_taken_as_resolved": "0.65 eV"}}, "failed": {"barrier for electrons": "an error in a change of 1.63 eV, against a bar of 0.50 and 1.60 for predicting no change"}}, "known_limit": "Against 12 measured cases on GaN and SiC, ten of this method's conduction edges were within about 0.8 eV, as often high as low. MgO's was about 3 eV too low, and that of an oxide of Al and Ti 1.5 eV too high. So a change in the barrier for electrons between insulators was no better than predicting none.", "caveats": ["By our own rule, a cell is partly crystallised if its cations' strongest Bragg peak is over half a perfect crystal's. Glassy ones have 0.15 to 0.4 of it, and some lie between.", "The hybrid's gaps of these glasses can miss those of real films by about 2 eV either way. Silica's is 9.9 eV against a measured 8.9 (Afanas'ev and Stesmans, 2000), and MgO's barriers on GaN are 2.3 eV for holes and 0.1 for electrons, against a measured 1.2 and 2.8 (Supardan and colleagues, 2019)."], "against_photoemission": "This very pair wasn't compared. In the check's ZrO₂ on GaN, the insulator's conduction edge over the channel's valence edge is 0.32 eV below one group's measured value, and the barrier for holes is 0.75 eV above one group's measured value. This design may miss by another amount.", "quench_ps": 13.8, "partly_crystallised": false, "strongest_bragg_peak_of_the_cations": 0.321, "barriers_ev": {"electrons": 1.754, "holes": 0.513}, "r2scan_gap_at_one_k_point_ev": 2.245, "largest_force_left_ev_angstrom": 0.074, "structure_from_learned_potential": {"lattice_angstrom": [[9.567, 5.524, 0.0], [-9.567, 5.524, 0.0], [0.0, 0.0, 46.929]], "sites_fractional": [["Ga", 0.003, 0.5006, 0.597], ["Ga", 0.1648, 0.8338, 0.5958], ["Ga", 0.9991, 1.0, 0.5981], ["Ga", 0.1624, 0.3302, 0.5967], ["Ga", 0.3321, 0.6655, 0.5972], ["Ga", 0.332, 0.1686, 0.5991], ["Ga", 0.4986, 0.5002, 0.5958], ["Ga", 0.6674, 0.8339, 0.5966], ["Ga", 0.4988, 0.0019, 0.5969], ["Ga", 0.6681, 0.3355, 0.5992], ["Ga", 0.8334, 0.6664, 0.5976], ["Ga", 0.8279, 0.1638, 0.5996], ["N", 0.1672, 0.6676, 0.5832], ["N", 0.3318, 0.0029, 0.584], ["N", 0.1653, 0.1651, 0.584], ["N", 0.33, 0.4983, 0.5837], ["N", 0.4995, 0.8337, 0.5844], ["N", 0.5009, 0.3325, 0.5847], ["N", 0.6677, 0.667, 0.5833], ["N", 0.834, 0.0021, 0.5843], ["N", 0.666, 0.169, 0.5845], ["N", 0.834, 0.5001, 0.5847], ["N", 0.9971, 0.8333, 0.5839], ["N", 0.9943, 0.3289, 0.5843], ["Ga", 0.1668, 0.6666, 0.5421], ["Ga", 0.3333, 0.001, 0.5425], ["Ga", 0.1667, 0.1661, 0.5426], ["Ga", 0.3327, 0.4998, 0.5422], ["Ga", 0.4999, 0.8334, 0.5425], ["Ga", 0.5002, 0.3324, 0.5429], ["Ga", 0.6673, 0.6669, 0.5421], ["Ga", 0.834, 0.001, 0.5427], ["Ga", 0.6673, 0.1675, 0.5429], ["Ga", 0.8331, 0.4997, 0.5428], ["Ga", 0.9992, 0.8334, 0.5424], ["Ga", 0.9986, 0.3321, 0.5427], ["N", 0.0, 0.5, 0.5289], ["N", 0.1667, 0.8333, 0.5289], ["N", 0.0, 0.0, 0.5289], ["N", 0.1667, 0.3333, 0.5289], ["N", 0.3333, 0.6667, 0.5289], ["N", 0.3333, 0.1667, 0.5289], ["N", 0.5, 0.5, 0.5289], ["N", 0.6667, 0.8333, 0.5289], ["N", 0.5, 0.0, 0.5289], ["N", 0.6667, 0.3333, 0.5289], ["N", 0.8333, 0.6667, 0.5289], ["N", 0.8333, 0.1667, 0.5289], ["Ga", 0.0, 0.5, 0.4872], ["Ga", 0.1667, 0.8333, 0.4872], ["Ga", 0.0, 0.0, 0.4872], ["Ga", 0.1667, 0.3333, 0.4872], ["Ga", 0.3333, 0.6667, 0.4872], ["Ga", 0.3333, 0.1667, 0.4872], ["Ga", 0.5, 0.5, 0.4872], ["Ga", 0.6667, 0.8333, 0.4872], ["Ga", 0.5, 0.0, 0.4872], ["Ga", 0.6667, 0.3333, 0.4872], ["Ga", 0.8333, 0.6667, 0.4872], ["Ga", 0.8333, 0.1667, 0.4872], ["N", 0.1667, 0.6667, 0.4736], ["N", 0.3333, 1.0, 0.4736], ["N", 0.1667, 0.1667, 0.4736], ["N", 0.3333, 0.5, 0.4736], ["N", 0.5, 0.8333, 0.4736], ["N", 0.5, 0.3333, 0.4736], ["N", 0.6667, 0.6667, 0.4736], ["N", 0.8333, 1.0, 0.4736], ["N", 0.6667, 0.1667, 0.4736], ["N", 0.8333, 0.5, 0.4736], ["N", 0.0, 0.8333, 0.4736], ["N", 1.0, 0.3333, 0.4736], ["Ga", 0.1667, 0.6667, 0.4319], ["Ga", 0.3333, 1.0, 0.4319], ["Ga", 0.1667, 0.1667, 0.4319], ["Ga", 0.3333, 0.5, 0.4319], ["Ga", 0.5, 0.8333, 0.4319], ["Ga", 0.5, 0.3333, 0.4319], ["Ga", 0.6667, 0.6667, 0.4319], ["Ga", 0.8333, 1.0, 0.4319], ["Ga", 0.6667, 0.1667, 0.4319], ["Ga", 0.8333, 0.5, 0.4319], ["Ga", 0.0, 0.8333, 0.4319], ["Ga", 1.0, 0.3333, 0.4319], ["N", 0.0, 0.5, 0.4182], ["N", 0.1667, 0.8333, 0.4182], ["N", 0.0, 0.0, 0.4182], ["N", 0.1667, 0.3333, 0.4182], ["N", 0.3333, 0.6667, 0.4182], ["N", 0.3333, 0.1667, 0.4182], ["N", 0.5, 0.5, 0.4182], ["N", 0.6667, 0.8333, 0.4182], ["N", 0.5, 0.0, 0.4182], ["N", 0.6667, 0.3333, 0.4182], ["N", 0.8333, 0.6667, 0.4182], ["N", 0.8333, 0.1667, 0.4182], ["Ga", 0.0, 0.5, 0.3765], ["Ga", 0.1667, 0.8333, 0.3765], ["Ga", 0.0, 0.0, 0.3765], ["Ga", 0.1667, 0.3333, 0.3765], ["Ga", 0.3333, 0.6667, 0.3765], ["Ga", 0.3333, 0.1667, 0.3765], ["Ga", 0.5, 0.5, 0.3765], ["Ga", 0.6667, 0.8333, 0.3765], ["Ga", 0.5, 0.0, 0.3765], ["Ga", 0.6667, 0.3333, 0.3765], ["Ga", 0.8333, 0.6667, 0.3765], ["Ga", 0.8333, 0.1667, 0.3765], ["N", 0.1667, 0.6667, 0.3629], ["N", 0.3333, 1.0, 0.3629], ["N", 0.1667, 0.1667, 0.3629], ["N", 0.3333, 0.5, 0.3629], ["N", 0.5, 0.8333, 0.3629], ["N", 0.5, 0.3333, 0.3629], ["N", 0.6667, 0.6667, 0.3629], ["N", 0.8333, 1.0, 0.3629], ["N", 0.6667, 0.1667, 0.3629], ["N", 0.8333, 0.5, 0.3629], ["N", 0.0, 0.8333, 0.3629], ["N", 1.0, 0.3333, 0.3629], ["H", 0.3333, 1.0, 0.3411], ["H", 0.1667, 0.1667, 0.3411], ["H", 0.3333, 0.5, 0.3411], ["H", 0.5, 0.8333, 0.3411], ["H", 0.6667, 0.6667, 0.3411], ["H", 0.6667, 0.1667, 0.3411], ["H", 0.8333, 0.5, 0.3411], ["H", 0.0, 0.8333, 0.3411], ["H", 1.0, 0.3333, 0.3411], ["Ga", 0.0012, 0.4962, 0.9989], ["Ga", 0.1666, 0.829, 0.9959], ["Ga", 0.9941, 0.9908, 0.9987], ["Ga", 0.1693, 0.3329, 0.9999], ["Ga", 0.3341, 0.6646, 0.001], ["Ga", 0.3332, 0.1624, 0.0071], ["Ga", 0.5025, 0.4984, 0.0032], ["Ga", 0.6625, 0.831, 0.9991], ["Ga", 0.5057, 0.0007, 0.0009], ["Ga", 0.67, 0.329, 0.0005], ["Ga", 0.8325, 0.6647, 0.0006], ["Ga", 0.8376, 0.1629, 0.9992], ["N", 0.1665, 0.6646, 0.0126], ["N", 0.3338, 0.9954, 0.0131], ["N", 0.164, 0.1614, 0.0125], ["N", 0.3338, 0.4973, 0.0146], ["N", 0.4985, 0.8319, 0.0144], ["N", 0.502, 0.3286, 0.0148], ["N", 0.6674, 0.668, 0.0143], ["N", 0.8318, 0.9954, 0.0136], ["N", 0.6728, 0.166, 0.0139], ["N", 0.8344, 0.4972, 0.0134], ["N", 0.0024, 0.8303, 0.0131], ["N", 0.0022, 0.3298, 0.0138], ["Ga", 0.1662, 0.6666, 0.0545], ["Ga", 0.3328, 0.9966, 0.0556], ["Ga", 0.164, 0.1659, 0.0556], ["Ga", 0.3328, 0.4999, 0.0558], ["Ga", 0.5003, 0.8328, 0.0555], ["Ga", 0.5018, 0.3339, 0.0566], ["Ga", 0.668, 0.6685, 0.0556], ["Ga", 0.8328, 0.9994, 0.0549], ["Ga", 0.6682, 0.1666, 0.0554], ["Ga", 0.8342, 0.5, 0.055], ["Ga", 0.001, 0.8332, 0.0546], ["Ga", 0.9997, 0.333, 0.055], ["N", 0.0, 0.5, 0.069], ["N", 0.1667, 0.8333, 0.069], ["N", 0.0, 0.0, 0.069], ["N", 0.1667, 0.3333, 0.069], ["N", 0.3333, 0.6667, 0.069], ["N", 0.3333, 0.1667, 0.069], ["N", 0.5, 0.5, 0.069], ["N", 0.6667, 0.8333, 0.069], ["N", 0.5, 0.0, 0.069], ["N", 0.6667, 0.3333, 0.069], ["N", 0.8333, 0.6667, 0.069], ["N", 0.8333, 0.1667, 0.069], ["Ga", 0.0, 0.5, 0.1107], ["Ga", 0.1667, 0.8333, 0.1107], ["Ga", 0.0, 0.0, 0.1107], ["Ga", 0.1667, 0.3333, 0.1107], ["Ga", 0.3333, 0.6667, 0.1107], ["Ga", 0.3333, 0.1667, 0.1107], ["Ga", 0.5, 0.5, 0.1107], ["Ga", 0.6667, 0.8333, 0.1107], ["Ga", 0.5, 0.0, 0.1107], ["Ga", 0.6667, 0.3333, 0.1107], ["Ga", 0.8333, 0.6667, 0.1107], ["Ga", 0.8333, 0.1667, 0.1107], ["N", 0.1667, 0.6667, 0.1243], ["N", 0.3333, 1.0, 0.1243], ["N", 0.1667, 0.1667, 0.1243], ["N", 0.3333, 0.5, 0.1243], ["N", 0.5, 0.8333, 0.1243], ["N", 0.5, 0.3333, 0.1243], ["N", 0.6667, 0.6667, 0.1243], ["N", 0.8333, 1.0, 0.1243], ["N", 0.6667, 0.1667, 0.1243], ["N", 0.8333, 0.5, 0.1243], ["N", 0.0, 0.8333, 0.1243], ["N", 1.0, 0.3333, 0.1243], ["Ga", 0.1667, 0.6667, 0.166], ["Ga", 0.3333, 1.0, 0.166], ["Ga", 0.1667, 0.1667, 0.166], ["Ga", 0.3333, 0.5, 0.166], ["Ga", 0.5, 0.8333, 0.166], ["Ga", 0.5, 0.3333, 0.166], ["Ga", 0.6667, 0.6667, 0.166], ["Ga", 0.8333, 1.0, 0.166], ["Ga", 0.6667, 0.1667, 0.166], ["Ga", 0.8333, 0.5, 0.166], ["Ga", 0.0, 0.8333, 0.166], ["Ga", 1.0, 0.3333, 0.166], ["N", 0.0, 0.5, 0.1797], ["N", 0.1667, 0.8333, 0.1797], ["N", 0.0, 0.0, 0.1797], ["N", 0.1667, 0.3333, 0.1797], ["N", 0.3333, 0.6667, 0.1797], ["N", 0.3333, 0.1667, 0.1797], ["N", 0.5, 0.5, 0.1797], ["N", 0.6667, 0.8333, 0.1797], ["N", 0.5, 0.0, 0.1797], ["N", 0.6667, 0.3333, 0.1797], ["N", 0.8333, 0.6667, 0.1797], ["N", 0.8333, 0.1667, 0.1797], ["Ga", 0.0, 0.5, 0.2214], ["Ga", 0.1667, 0.8333, 0.2214], ["Ga", 0.0, 0.0, 0.2214], ["Ga", 0.1667, 0.3333, 0.2214], ["Ga", 0.3333, 0.6667, 0.2214], ["Ga", 0.3333, 0.1667, 0.2214], ["Ga", 0.5, 0.5, 0.2214], ["Ga", 0.6667, 0.8333, 0.2214], ["Ga", 0.5, 0.0, 0.2214], ["Ga", 0.6667, 0.3333, 0.2214], ["Ga", 0.8333, 0.6667, 0.2214], ["Ga", 0.8333, 0.1667, 0.2214], ["N", 0.1667, 0.6667, 0.235], ["N", 0.3333, 1.0, 0.235], ["N", 0.1667, 0.1667, 0.235], ["N", 0.3333, 0.5, 0.235], ["N", 0.5, 0.8333, 0.235], ["N", 0.5, 0.3333, 0.235], ["N", 0.6667, 0.6667, 0.235], ["N", 0.8333, 1.0, 0.235], ["N", 0.6667, 0.1667, 0.235], ["N", 0.8333, 0.5, 0.235], ["N", 0.0, 0.8333, 0.235], ["N", 1.0, 0.3333, 0.235], ["H", 0.3333, 1.0, 0.2567], ["H", 0.1667, 0.1667, 0.2567], ["H", 0.3333, 0.5, 0.2567], ["H", 0.5, 0.8333, 0.2567], ["H", 0.6667, 0.6667, 0.2567], ["H", 0.6667, 0.1667, 0.2567], ["H", 0.8333, 0.5, 0.2567], ["H", 0.0, 0.8333, 0.2567], ["H", 1.0, 0.3333, 0.2567], ["Zr", 0.2756, 0.095, 0.8387], ["Zr", 0.3537, 0.9445, 0.779], ["Zr", 0.6748, 0.4883, 0.9372], ["O", 0.3389, 0.7989, 0.8069], ["O", 0.9593, 0.9616, 0.9602], ["Zr", 0.8339, 0.0824, 0.7726], ["Zr", 0.6194, 0.7224, 0.7725], ["O", 0.6569, 0.0851, 0.8511], ["Zr", 0.7915, 0.9868, 0.6662], ["O", 0.6446, 0.8478, 0.9601], ["O", 0.5121, 0.5136, 0.6345], ["O", 0.2823, 0.3627, 0.684], ["O", 0.3483, 0.383, 0.7454], ["O", 0.0061, 0.5742, 0.8045], ["Zr", 0.8625, 0.567, 0.8703], ["O", 0.1873, 0.349, 0.9605], ["O", 0.9209, 0.2118, 0.7435], ["O", 0.6857, 0.8292, 0.6357], ["O", 0.1765, 0.5622, 0.8417], ["O", 0.4734, 0.172, 0.6888], ["O", 0.4728, 0.6866, 0.9114], ["Zr", 0.8918, 0.8773, 0.8249], ["O", 0.8229, 0.3804, 0.852], ["O", 0.2798, 0.7333, 0.909], ["O", 0.005, 0.0004, 0.6381], ["O", 0.1627, 0.0081, 0.6868], ["O", 0.3239, 0.1953, 0.6381], ["O", 0.839, 0.5693, 0.911], ["O", 0.0465, 0.4502, 0.6879], ["O", 0.6384, 0.0026, 0.6878], ["O", 0.1824, 0.9184, 0.8044], ["Zr", 0.6637, 0.6571, 0.6595], ["Zr", 0.8942, 0.478, 0.6674], ["O", 0.7809, 0.2982, 0.689], ["Zr", 0.4742, 0.3623, 0.8777], ["O", 0.435, 0.946, 0.7396], ["Zr", 0.8317, 0.179, 0.8762], ["Zr", 0.3245, 0.0166, 0.7108], ["O", 0.4777, 0.5727, 0.798], ["Zr", 0.3228, 0.3919, 0.7863], ["O", 0.0809, 0.6842, 0.8732], ["Zr", 0.6104, 0.6977, 0.8778], ["O", 0.679, 0.3392, 0.6399], ["O", 0.15, 0.3233, 0.636], ["O", 0.2847, 0.9283, 0.856], ["Zn", 0.9331, 0.2697, 0.7067], ["O", 0.6867, 0.408, 0.7973], ["Zn", 0.3248, 0.8338, 0.6496], ["O", 0.7993, 0.7404, 0.7909], ["O", 0.5075, 0.0705, 0.8035], ["O", 0.2791, 0.1914, 0.8777], ["Zn", 0.4806, 0.3405, 0.6591], ["O", 0.3196, 0.6641, 0.6367], ["O", 0.8224, 0.2306, 0.8012], ["Zn", 0.1387, 0.0485, 0.7782], ["Zn", 0.99, 0.8074, 0.9432], ["Zn", 0.8357, 0.59, 0.798], ["O", 0.6602, 0.3206, 0.9607], ["Zr", 0.5409, 0.906, 0.8294], ["O", 0.4239, 0.0055, 0.9137], ["Zr", 0.1573, 0.1782, 0.6641], ["O", 0.5235, 0.0172, 0.9622], ["O", 0.0, 0.4657, 0.9605], ["O", 0.361, 0.6666, 0.9617], ["O", 0.9673, 0.0288, 0.7911], ["O", 0.0727, 0.9117, 0.907], ["Zn", 0.7664, 0.7925, 0.7191], ["Zr", 0.1431, 0.7343, 0.8306], ["Zr", 0.6203, 0.155, 0.6649], ["O", 0.7286, 0.8541, 0.8473], ["O", 0.6698, 0.5542, 0.8643], ["Zr", 0.0098, 0.3317, 0.9366], ["O", 0.5762, 0.4905, 0.6868], ["Zr", 0.2091, 0.4943, 0.6638], ["O", 0.5828, 0.3034, 0.9068], ["O", 0.7611, 0.8037, 0.9061], ["O", 0.6025, 0.7509, 0.6905], ["Zr", 0.4622, 0.8464, 0.9332], ["O", 0.9922, 0.2661, 0.8515], ["O", 0.1583, 0.8324, 0.6351], ["O", 0.6602, 0.006, 0.9138], ["O", 0.1665, 0.8356, 0.9575], ["O", 0.0655, 0.0167, 0.8467], ["O", 0.8316, 0.2889, 0.9104], ["O", 0.7429, 0.9113, 0.7453], ["O", 0.9488, 0.1247, 0.9045], ["Zr", 0.3697, 0.5123, 0.9392], ["O", 0.1955, 0.4456, 0.9105], ["Zr", 0.4502, 0.5252, 0.7157], ["O", 0.7844, 0.1289, 0.6385], ["Zr", 0.2845, 0.5908, 0.8779], ["O", 0.8529, 0.8389, 0.682], ["O", 0.4642, 0.7631, 0.8601], ["Zr", 0.0115, 0.3931, 0.8182], ["O", 0.4907, 0.2505, 0.8443], ["O", 0.9694, 0.6618, 0.6863], ["O", 0.1405, 0.3754, 0.7927], ["O", 0.4035, 0.5015, 0.8671], ["O", 0.4845, 0.0062, 0.636], ["Zn", 0.0758, 0.0707, 0.8878], ["Zr", 0.811, 0.9591, 0.9339], ["O", 0.3259, 0.8579, 0.6903], ["Zr", 0.2261, 0.8756, 0.8979], ["O", 0.8383, 0.666, 0.6381], ["Zr", 0.0202, 0.8307, 0.6638], ["O", 0.6484, 0.9057, 0.7956], ["O", 0.3421, 0.6167, 0.695], ["O", 0.8181, 0.6539, 0.9616], ["O", 0.458, 0.6938, 0.7432], ["O", 0.6439, 0.6187, 0.7387], ["O", 0.506, 0.4838, 0.9646], ["O", 0.9719, 0.14, 0.6832], ["O", 0.2474, 0.018, 0.7505], ["O", 0.5205, 0.4932, 0.9134], ["Zr", 0.4745, 0.8182, 0.7105], ["O", 0.8614, 0.1599, 0.9597], ["Zr", 0.6187, 0.1664, 0.9288], ["Zr", 0.6619, 0.2617, 0.8213], ["O", 0.9322, 0.7214, 0.837], ["O", 0.2867, 0.2047, 0.8019], ["O", 0.0214, 0.4984, 0.6358]]}, "structure_after_r2scan": {"lattice_angstrom": [[9.567, 5.524, 0.0], [-9.567, 5.524, 0.0], [0.0, 0.0, 46.929]], "sites_fractional": [["Ga", 0.0035, 0.5016, 0.5971], ["Ga", 0.1655, 0.8345, 0.5962], ["Ga", 1.0, 0.0013, 0.5984], ["Ga", 0.1639, 0.3318, 0.5971], ["Ga", 0.3326, 0.6663, 0.5973], ["Ga", 0.3333, 0.1697, 0.599], ["Ga", 0.4996, 0.5013, 0.5961], ["Ga", 0.6683, 0.8341, 0.5971], ["Ga", 0.4996, 0.0026, 0.5969], ["Ga", 0.6686, 0.3355, 0.5992], ["Ga", 0.834, 0.6665, 0.5981], ["Ga", 0.8296, 0.1656, 0.5988], ["N", 0.1678, 0.6688, 0.5833], ["N", 0.3324, 0.0034, 0.5841], ["N", 0.1663, 0.1663, 0.5842], ["N", 0.3312, 0.4994, 0.5839], ["N", 0.5007, 0.8342, 0.5845], ["N", 0.5019, 0.3336, 0.5846], ["N", 0.6691, 0.6679, 0.5836], ["N", 0.8346, 0.0023, 0.5843], ["N", 0.6667, 0.1696, 0.5843], ["N", 0.8344, 0.5006, 0.5848], ["N", 0.9977, 0.8341, 0.5843], ["N", 0.9965, 0.3309, 0.5842], ["Ga", 0.1669, 0.6669, 0.5422], ["Ga", 0.3333, 0.0011, 0.5426], ["Ga", 0.1668, 0.1664, 0.5428], ["Ga", 0.3328, 0.4999, 0.5424], ["Ga", 0.5001, 0.8334, 0.5427], ["Ga", 0.5004, 0.3327, 0.5429], ["Ga", 0.6676, 0.6671, 0.5424], ["Ga", 0.834, 0.0008, 0.5428], ["Ga", 0.6671, 0.1676, 0.5428], ["Ga", 0.8331, 0.4999, 0.5429], ["Ga", 0.9992, 0.8335, 0.5426], ["Ga", 0.9991, 0.3325, 0.5427], ["N", 0.0, 0.5, 0.5289], ["N", 0.1667, 0.8333, 0.5289], ["N", 0.0, 0.0, 0.5289], ["N", 0.1667, 0.3333, 0.5289], ["N", 0.3333, 0.6667, 0.5289], ["N", 0.3333, 0.1667, 0.5289], ["N", 0.5, 0.5, 0.5289], ["N", 0.6667, 0.8333, 0.5289], ["N", 0.5, 0.0, 0.5289], ["N", 0.6667, 0.3333, 0.5289], ["N", 0.8333, 0.6667, 0.5289], ["N", 0.8333, 0.1667, 0.5289], ["Ga", 0.0, 0.5, 0.4872], ["Ga", 0.1667, 0.8333, 0.4872], ["Ga", 0.0, 0.0, 0.4872], ["Ga", 0.1667, 0.3333, 0.4872], ["Ga", 0.3333, 0.6667, 0.4872], ["Ga", 0.3333, 0.1667, 0.4872], ["Ga", 0.5, 0.5, 0.4872], ["Ga", 0.6667, 0.8333, 0.4872], ["Ga", 0.5, 0.0, 0.4872], ["Ga", 0.6667, 0.3333, 0.4872], ["Ga", 0.8333, 0.6667, 0.4872], ["Ga", 0.8333, 0.1667, 0.4872], ["N", 0.1667, 0.6667, 0.4736], ["N", 0.3333, 1.0, 0.4736], ["N", 0.1667, 0.1667, 0.4736], ["N", 0.3333, 0.5, 0.4736], ["N", 0.5, 0.8333, 0.4736], ["N", 0.5, 0.3333, 0.4736], ["N", 0.6667, 0.6667, 0.4736], ["N", 0.8333, 1.0, 0.4736], ["N", 0.6667, 0.1667, 0.4736], ["N", 0.8333, 0.5, 0.4736], ["N", 0.0, 0.8333, 0.4736], ["N", 1.0, 0.3333, 0.4736], ["Ga", 0.1667, 0.6667, 0.4319], ["Ga", 0.3333, 1.0, 0.4319], ["Ga", 0.1667, 0.1667, 0.4319], ["Ga", 0.3333, 0.5, 0.4319], ["Ga", 0.5, 0.8333, 0.4319], ["Ga", 0.5, 0.3333, 0.4319], ["Ga", 0.6667, 0.6667, 0.4319], ["Ga", 0.8333, 1.0, 0.4319], ["Ga", 0.6667, 0.1667, 0.4319], ["Ga", 0.8333, 0.5, 0.4319], ["Ga", 0.0, 0.8333, 0.4319], ["Ga", 1.0, 0.3333, 0.4319], ["N", 0.0, 0.5, 0.4182], ["N", 0.1667, 0.8333, 0.4182], ["N", 0.0, 0.0, 0.4182], ["N", 0.1667, 0.3333, 0.4182], ["N", 0.3333, 0.6667, 0.4182], ["N", 0.3333, 0.1667, 0.4182], ["N", 0.5, 0.5, 0.4182], ["N", 0.6667, 0.8333, 0.4182], ["N", 0.5, 0.0, 0.4182], ["N", 0.6667, 0.3333, 0.4182], ["N", 0.8333, 0.6667, 0.4182], ["N", 0.8333, 0.1667, 0.4182], ["Ga", 0.0, 0.5, 0.3765], ["Ga", 0.1667, 0.8333, 0.3765], ["Ga", 0.0, 0.0, 0.3765], ["Ga", 0.1667, 0.3333, 0.3765], ["Ga", 0.3333, 0.6667, 0.3765], ["Ga", 0.3333, 0.1667, 0.3765], ["Ga", 0.5, 0.5, 0.3765], ["Ga", 0.6667, 0.8333, 0.3765], ["Ga", 0.5, 0.0, 0.3765], ["Ga", 0.6667, 0.3333, 0.3765], ["Ga", 0.8333, 0.6667, 0.3765], ["Ga", 0.8333, 0.1667, 0.3765], ["N", 0.1667, 0.6667, 0.3629], ["N", 0.3333, 1.0, 0.3629], ["N", 0.1667, 0.1667, 0.3629], ["N", 0.3333, 0.5, 0.3629], ["N", 0.5, 0.8333, 0.3629], ["N", 0.5, 0.3333, 0.3629], ["N", 0.6667, 0.6667, 0.3629], ["N", 0.8333, 1.0, 0.3629], ["N", 0.6667, 0.1667, 0.3629], ["N", 0.8333, 0.5, 0.3629], ["N", 0.0, 0.8333, 0.3629], ["N", 1.0, 0.3333, 0.3629], ["H", 0.3333, 1.0, 0.3411], ["H", 0.1667, 0.1667, 0.3411], ["H", 0.3333, 0.5, 0.3411], ["H", 0.5, 0.8333, 0.3411], ["H", 0.6667, 0.6667, 0.3411], ["H", 0.6667, 0.1667, 0.3411], ["H", 0.8333, 0.5, 0.3411], ["H", 0.0, 0.8333, 0.3411], ["H", 1.0, 0.3333, 0.3411], ["Ga", 0.0004, 0.4987, 0.999], ["Ga", 0.1659, 0.8313, 0.9963], ["Ga", 0.9928, 0.9926, 0.9986], ["Ga", 0.1686, 0.3353, 0.9997], ["Ga", 0.3337, 0.6669, 0.0008], ["Ga", 0.3327, 0.1643, 0.0067], ["Ga", 0.5016, 0.5003, 0.0028], ["Ga", 0.662, 0.8338, 0.9989], ["Ga", 0.5048, 0.0028, 0.0008], ["Ga", 0.6695, 0.3313, 0.0001], ["Ga", 0.8318, 0.6664, 0.0004], ["Ga", 0.8376, 0.1655, 0.9991], ["N", 0.1662, 0.6665, 0.0127], ["N", 0.3334, 0.9975, 0.0133], ["N", 0.1635, 0.1635, 0.0124], ["N", 0.3336, 0.4996, 0.0145], ["N", 0.4982, 0.8341, 0.0144], ["N", 0.5017, 0.3307, 0.0145], ["N", 0.6667, 0.67, 0.0141], ["N", 0.8311, 0.9977, 0.0137], ["N", 0.6724, 0.1683, 0.0137], ["N", 0.8336, 0.4991, 0.0134], ["N", 0.0013, 0.8322, 0.0132], ["N", 0.0019, 0.3323, 0.0138], ["Ga", 0.1662, 0.6667, 0.0544], ["Ga", 0.3328, 0.997, 0.0555], ["Ga", 0.1638, 0.1661, 0.0554], ["Ga", 0.3327, 0.5002, 0.0556], ["Ga", 0.5002, 0.8331, 0.0554], ["Ga", 0.5019, 0.3342, 0.0563], ["Ga", 0.6678, 0.6687, 0.0553], ["Ga", 0.8326, 0.9996, 0.0548], ["Ga", 0.6683, 0.1671, 0.0551], ["Ga", 0.8341, 0.5003, 0.0549], ["Ga", 0.0006, 0.8332, 0.0545], ["Ga", 0.9997, 0.3333, 0.0549], ["N", 0.0, 0.5, 0.069], ["N", 0.1667, 0.8333, 0.069], ["N", 0.0, 0.0, 0.069], ["N", 0.1667, 0.3333, 0.069], ["N", 0.3333, 0.6667, 0.069], ["N", 0.3333, 0.1667, 0.069], ["N", 0.5, 0.5, 0.069], ["N", 0.6667, 0.8333, 0.069], ["N", 0.5, 0.0, 0.069], ["N", 0.6667, 0.3333, 0.069], ["N", 0.8333, 0.6667, 0.069], ["N", 0.8333, 0.1667, 0.069], ["Ga", 0.0, 0.5, 0.1107], ["Ga", 0.1667, 0.8333, 0.1107], ["Ga", 0.0, 0.0, 0.1107], ["Ga", 0.1667, 0.3333, 0.1107], ["Ga", 0.3333, 0.6667, 0.1107], ["Ga", 0.3333, 0.1667, 0.1107], ["Ga", 0.5, 0.5, 0.1107], ["Ga", 0.6667, 0.8333, 0.1107], ["Ga", 0.5, 0.0, 0.1107], ["Ga", 0.6667, 0.3333, 0.1107], ["Ga", 0.8333, 0.6667, 0.1107], ["Ga", 0.8333, 0.1667, 0.1107], ["N", 0.1667, 0.6667, 0.1243], ["N", 0.3333, 1.0, 0.1243], ["N", 0.1667, 0.1667, 0.1243], ["N", 0.3333, 0.5, 0.1243], ["N", 0.5, 0.8333, 0.1243], ["N", 0.5, 0.3333, 0.1243], ["N", 0.6667, 0.6667, 0.1243], ["N", 0.8333, 1.0, 0.1243], ["N", 0.6667, 0.1667, 0.1243], ["N", 0.8333, 0.5, 0.1243], ["N", 0.0, 0.8333, 0.1243], ["N", 1.0, 0.3333, 0.1243], ["Ga", 0.1667, 0.6667, 0.166], ["Ga", 0.3333, 1.0, 0.166], ["Ga", 0.1667, 0.1667, 0.166], ["Ga", 0.3333, 0.5, 0.166], ["Ga", 0.5, 0.8333, 0.166], ["Ga", 0.5, 0.3333, 0.166], ["Ga", 0.6667, 0.6667, 0.166], ["Ga", 0.8333, 1.0, 0.166], ["Ga", 0.6667, 0.1667, 0.166], ["Ga", 0.8333, 0.5, 0.166], ["Ga", 0.0, 0.8333, 0.166], ["Ga", 1.0, 0.3333, 0.166], ["N", 0.0, 0.5, 0.1797], ["N", 0.1667, 0.8333, 0.1797], ["N", 0.0, 0.0, 0.1797], ["N", 0.1667, 0.3333, 0.1797], ["N", 0.3333, 0.6667, 0.1797], ["N", 0.3333, 0.1667, 0.1797], ["N", 0.5, 0.5, 0.1797], ["N", 0.6667, 0.8333, 0.1797], ["N", 0.5, 0.0, 0.1797], ["N", 0.6667, 0.3333, 0.1797], ["N", 0.8333, 0.6667, 0.1797], ["N", 0.8333, 0.1667, 0.1797], ["Ga", 0.0, 0.5, 0.2214], ["Ga", 0.1667, 0.8333, 0.2214], ["Ga", 0.0, 0.0, 0.2214], ["Ga", 0.1667, 0.3333, 0.2214], ["Ga", 0.3333, 0.6667, 0.2214], ["Ga", 0.3333, 0.1667, 0.2214], ["Ga", 0.5, 0.5, 0.2214], ["Ga", 0.6667, 0.8333, 0.2214], ["Ga", 0.5, 0.0, 0.2214], ["Ga", 0.6667, 0.3333, 0.2214], ["Ga", 0.8333, 0.6667, 0.2214], ["Ga", 0.8333, 0.1667, 0.2214], ["N", 0.1667, 0.6667, 0.235], ["N", 0.3333, 1.0, 0.235], ["N", 0.1667, 0.1667, 0.235], ["N", 0.3333, 0.5, 0.235], ["N", 0.5, 0.8333, 0.235], ["N", 0.5, 0.3333, 0.235], ["N", 0.6667, 0.6667, 0.235], ["N", 0.8333, 1.0, 0.235], ["N", 0.6667, 0.1667, 0.235], ["N", 0.8333, 0.5, 0.235], ["N", 0.0, 0.8333, 0.235], ["N", 1.0, 0.3333, 0.235], ["H", 0.3333, 1.0, 0.2567], ["H", 0.1667, 0.1667, 0.2567], ["H", 0.3333, 0.5, 0.2567], ["H", 0.5, 0.8333, 0.2567], ["H", 0.6667, 0.6667, 0.2567], ["H", 0.6667, 0.1667, 0.2567], ["H", 0.8333, 0.5, 0.2567], ["H", 0.0, 0.8333, 0.2567], ["H", 1.0, 0.3333, 0.2567], ["Zr", 0.2731, 0.0994, 0.8382], ["Zr", 0.3555, 0.9461, 0.7788], ["Zr", 0.673, 0.4931, 0.9367], ["O", 0.3395, 0.8031, 0.8075], ["O", 0.9552, 0.9636, 0.9603], ["Zr", 0.8308, 0.0848, 0.7719], ["Zr", 0.6174, 0.7231, 0.7723], ["O", 0.6587, 0.0887, 0.8509], ["Zr", 0.8102, 0.9976, 0.6644], ["O", 0.6437, 0.8526, 0.9603], ["O", 0.5152, 0.515, 0.6347], ["O", 0.2873, 0.3666, 0.6844], ["O", 0.3522, 0.3845, 0.7454], ["O", 0.0058, 0.5802, 0.8042], ["Zr", 0.8592, 0.571, 0.8695], ["O", 0.1852, 0.3527, 0.9605], ["O", 0.9233, 0.2142, 0.743], ["O", 0.6899, 0.8302, 0.6361], ["O", 0.1735, 0.5685, 0.8416], ["O", 0.4805, 0.1719, 0.6884], ["O", 0.4676, 0.6889, 0.9115], ["Zr", 0.8879, 0.882, 0.8242], ["O", 0.8214, 0.3828, 0.852], ["O", 0.2765, 0.7384, 0.9085], ["O", 0.0042, 0.0041, 0.6385], ["O", 0.168, 0.0101, 0.6865], ["O", 0.329, 0.1977, 0.638], ["O", 0.8347, 0.5749, 0.91], ["O", 0.0499, 0.4585, 0.6879], ["O", 0.6496, 0.9995, 0.6865], ["O", 0.184, 0.9245, 0.8042], ["Zr", 0.6649, 0.6566, 0.66], ["Zr", 0.8942, 0.4829, 0.6675], ["O", 0.7854, 0.3, 0.6884], ["Zr", 0.4731, 0.3664, 0.8772], ["O", 0.4402, 0.9493, 0.7396], ["Zr", 0.8332, 0.1901, 0.8755], ["Zr", 0.3307, 0.019, 0.7108], ["O", 0.479, 0.5754, 0.7982], ["Zr", 0.3226, 0.3961, 0.7859], ["O", 0.0768, 0.6905, 0.8728], ["Zr", 0.6059, 0.6997, 0.878], ["O", 0.6773, 0.3369, 0.6398], ["O", 0.1553, 0.3268, 0.6363], ["O", 0.2828, 0.9335, 0.8559], ["Zn", 0.9402, 0.2785, 0.7067], ["O", 0.6882, 0.4129, 0.7978], ["Zn", 0.3278, 0.8362, 0.6499], ["O", 0.8013, 0.7465, 0.7899], ["O", 0.5104, 0.0739, 0.8027], ["O", 0.2771, 0.1957, 0.8771], ["Zn", 0.4949, 0.3391, 0.6583], ["O", 0.3202, 0.6651, 0.6367], ["O", 0.823, 0.2344, 0.8007], ["Zn", 0.1388, 0.0499, 0.7777], ["Zn", 0.9895, 0.8126, 0.9433], ["Zn", 0.836, 0.5958, 0.7973], ["O", 0.6579, 0.3249, 0.9605], ["Zr", 0.543, 0.908, 0.8295], ["O", 0.4194, 0.0092, 0.9138], ["Zr", 0.1684, 0.1846, 0.6644], ["O", 0.518, 0.0198, 0.9622], ["O", 0.9986, 0.4708, 0.9607], ["O", 0.3588, 0.6694, 0.9616], ["O", 0.9653, 0.0319, 0.7899], ["O", 0.0729, 0.9198, 0.9077], ["Zn", 0.7671, 0.7957, 0.7193], ["Zr", 0.1418, 0.7399, 0.8303], ["Zr", 0.6264, 0.1512, 0.665], ["O", 0.7246, 0.8554, 0.8473], ["O", 0.6658, 0.5573, 0.8636], ["Zr", 0.0075, 0.3373, 0.9364], ["O", 0.5827, 0.488, 0.6866], ["Zr", 0.2121, 0.498, 0.6642], ["O", 0.5781, 0.3066, 0.9068], ["O", 0.7556, 0.8079, 0.9065], ["O", 0.5965, 0.7356, 0.6919], ["Zr", 0.4578, 0.8498, 0.9329], ["O", 0.9946, 0.2753, 0.8513], ["O", 0.1602, 0.835, 0.6354], ["O", 0.6551, 0.0094, 0.9146], ["O", 0.1651, 0.8391, 0.958], ["O", 0.0615, 0.0195, 0.8463], ["O", 0.829, 0.2934, 0.9107], ["O", 0.7297, 0.9125, 0.744], ["O", 0.9458, 0.1302, 0.9042], ["Zr", 0.3672, 0.5151, 0.9388], ["O", 0.1908, 0.4507, 0.9106], ["Zr", 0.4534, 0.5251, 0.7152], ["O", 0.7918, 0.1344, 0.6377], ["Zr", 0.2809, 0.5949, 0.8777], ["O", 0.8532, 0.8408, 0.6822], ["O", 0.462, 0.7663, 0.8604], ["Zr", 0.0119, 0.3994, 0.8174], ["O", 0.4881, 0.2522, 0.8439], ["O", 0.9743, 0.6671, 0.6868], ["O", 0.142, 0.3845, 0.792], ["O", 0.3987, 0.5039, 0.8675], ["O", 0.4882, 0.0073, 0.6358], ["Zn", 0.0735, 0.0765, 0.8875], ["Zr", 0.8086, 0.9644, 0.9338], ["O", 0.3356, 0.862, 0.6904], ["Zr", 0.2231, 0.8808, 0.8975], ["O", 0.8409, 0.6644, 0.6386], ["Zr", 0.0224, 0.8334, 0.6642], ["O", 0.6521, 0.9072, 0.7959], ["O", 0.3421, 0.618, 0.6955], ["O", 0.8168, 0.6561, 0.9616], ["O", 0.4546, 0.6902, 0.7437], ["O", 0.6474, 0.6209, 0.7391], ["O", 0.5024, 0.4858, 0.9643], ["O", 0.9834, 0.1496, 0.6832], ["O", 0.2506, 0.0191, 0.7503], ["O", 0.5209, 0.5001, 0.9128], ["Zr", 0.4815, 0.8196, 0.7113], ["O", 0.861, 0.1647, 0.9598], ["Zr", 0.6138, 0.1689, 0.9287], ["Zr", 0.6602, 0.2636, 0.8211], ["O", 0.9287, 0.7265, 0.8365], ["O", 0.2833, 0.2087, 0.8017], ["O", 0.0193, 0.5006, 0.6358]]}, "definitions": "The barrier for holes is the channel's valence edge less the insulator's, and that for electrons is the insulator's conduction edge less the channel's. By our own rule, the glass's valence edge passes over one filled level for every 20 anions, which in oxides usually puts it 0.2 to 0.7 eV under the highest, and with nitrogen can put it further. Its conduction edge passes over up to as many empty levels that are spread over fewer than ten atoms.", "run_times": ["r²SCAN and HSE06 on the channel's crystal (4 atoms): 11 s on 16 vCPUs (Intel Xeon).", "melt, quench and vibrations of the glass with PET-MAD, 6 runs (98 atoms): 1,277 to 1,939 s each on 4 vCPUs (AMD EPYC).", "r²SCAN relaxation of the glass in the DFT code, 6 runs (98 atoms): 162 to 649 s each on 16 vCPUs (Intel Xeon).", "levels of the glass in the DFT code, once with HSE06 and twice with dielectric-dependent PBE0, 6 runs (98 atoms): 333 to 477 s each on 16 vCPUs (Intel Xeon).", "melt and quench of the insulator on the channel with PET-MAD, 10 runs (289 atoms): 684 to 1,888 s each on 16 vCPUs (AMD EPYC, Intel Xeon).", "r²SCAN relaxation of the stack in the DFT code, 10 runs (379 atoms): 549 to 1,108 s each on 16 vCPUs (Intel Xeon)."]}